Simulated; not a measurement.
{"molecule": "NbF5(OMe2)", "what": "How (dimethyl ether)pentafluoroniobium ionises, takes up an electron and breaks into ions, in the gas", "formula": "C2H6F5NbO", "ligands": {"OMe2": "dimethyl ether"}, "about": "Each species is calculated as one molecule in vacuum, in its lowest form found. Molecules are chosen to fill series, and some have never been made.", "series": ["The ions of NbF5L (L neutral), in the gas", "Ions by the loss of F from NbF5L (L neutral), in the gas", "Ions by the loss of L from NbF5L (L neutral), in the gas"], "method": {"program": "PySCF 2.15.1, with density fitting. Our own code converges most of its orbitals, by direct minimisation, moves the atoms, and does some of its sums in a faster order.", "structures": "Relaxed in ωB97X-D3(BJ) and def2-TZVP (def2-SVP on C and H past 12 atoms), with core potentials beyond Kr, and with diffuse s and p functions for an anion. Differences of its forces gave the harmonic vibrations. Hirshfeld's charges and spins rest on spherical, spin-restricted Hartree–Fock atoms in their ground configurations, with fractional fillings.", "search": "A neutral's shapes, conformers and spins were searched with the learned potential OrbMol-v2, and then with DFT. Each ion was relaxed in its likely spins, first in def2-SVP, from the neutral's structure, from forms that the potential proposed and, with up to 8 atoms, from stretched and bent ones. It's the lowest form that any start reached, even if its bonds changed. Other isomers weren't searched for, and may lie lower.", "energies": "Differences of single points on those structures, with all electrons and scalar relativity (X2C), in x2c-TZVPPall with diffuse s, p and d functions (on H, x2c-TZVPall with a diffuse s). Each electronic state is the lowest found in ωB97X-D3(BJ), and the other methods start from it. Open shells are unrestricted, and so is a singlet where that was found to lower it. The main method is ωB97M-V, whose VV10 term is added after convergence, and B2GP-PLYP is a double hybrid. Each species has the spin that is lowest in ωB97M-V, unless all three other functionals put another lower. PBE0, and r²SCAN more so, tend to spread a hole or an extra electron too widely, which makes such ions too stable. An anion counts only if it holds its electron, in ωB97M-V and at its own structure, since the energy of one that doesn't depends on the basis.", "shared_terms": "Every method's value includes the same spin–orbit shift, from two-component X2C with Boettger's screening, in a split-valence basis, with 30% exact and 70% non-collinear Slater exchange, whose spin part is scaled where a transition metal's spin would otherwise change. In tests that scaling itself lowered a state by up to 0.14 eV (2% of an ionisation energy), and which states had it isn't recorded. The shift can also miss much of a degenerate level's lowering, which matters most in small radicals of heavy metals. Adiabatic values and thresholds are for 0 K, with the same unscaled zero-point energies. Vertical ones have none. An affinity is positive where the anion lies below the neutral.", "neutrals_whose_search_was_refined_in_PBE0-D3(BJ)_in_dft": ["NbF5(OMe2)", "NbF5", "Me2O"]}, "checks_against_measurements": ["On 24 measured vertical ionisation energies of transition metals' compounds (d⁰ and d¹⁰ halides and oxides, metallocenes and two carbonyls), ωB97M-V is off by a mean of 0.22 eV (2.3%), which passes the limit of 5% that was set beforehand, as do its trends. It had no case like this one, so this counts as unchecked.", "On 23 measured adiabatic ionisation energies of transition metals' compounds (small oxides, carbonyls, Cp compounds and three monofluorides), ωB97M-V is off by a mean of 0.22 eV (2.9%), which passes the limit of 5% that was set beforehand, as do its trends. It had no case like this one, so this counts as unchecked.", "On 36 measured adiabatic electron affinities of transition metals' compounds (mostly oxides and carbonyls, with only two halides), ωB97M-V is off by a mean of 0.20 eV (9.8%), which passes the limit of 12% that was set beforehand, as do its trends. It had no case like this one, so this counts as unchecked.", "On 14 measured vertical detachment energies (two thirds of them of metal halides' closed-shell anions), ωB97M-V is off by a mean of 0.13 eV (2.7%), but that is too few to judge. It gave no value for 1 more. Its mean signed error is -2.0%, and its largest is 0.22 eV. Its differences between related molecules are 17% off, and 5 of the 5 that are clearly not zero have the right sign. The other methods' mean errors are PBE0-D3(BJ) 11.1% on 14, r²SCAN-D4 15.0% on 14, B2GP-PLYP-D3(BJ) 5.4% on 14, CCSD(T) 1.2% on 14.", "On 16 measured thresholds of dissociative ionisation (of halomethanes, three hydrides and three carbonyls), ωB97M-V is off by a mean of 0.25 eV (2.1%), which passes the limit of 3% that was set beforehand, as do its trends. It had no case like this one, so this counts as unchecked.", "Vertical affinities and the other thresholds have no check of their own."], "check_of_the_search": "120 of these molecules, of up to 25 atoms, were drawn at random and calculated again from other starts, with twice the search. Of 63 main-group ones, 59 kept their ionisation energies and adiabatic affinity within 0.05 eV (about 0.5% of an ionisation energy), and in 1 a value changed by over 0.2 eV or only one search found the ion. Of 57 with a transition metal, 54 kept their ionisation energies and adiabatic affinity within 0.05 eV (about 0.5% of an ionisation energy), and in none a value changed by over 0.2 eV or only one search found the ion.", "check_in_a_second_code": "Psi4 1.11 repeated ωB97M-V's single points for 56 small molecules drawn at random, from its own first guess and with no search for the electronic state. Of 99 adiabatic ionisation energies and affinities, 88 agree within 0.02 eV (about 0.2% of an ionisation energy, or 1% of an affinity), and 9 differ by over 0.1 eV. In 8 of those Psi4's total energies are the higher, as they would be if it stopped in a higher state. The median difference is 0.3 meV. ", "ionisation": {"vertical_ionisation_energy": {"eV": {"ωB97M-V": 11.74, "PBE0-D3(BJ)": 11.53, "r²SCAN-D4": 11.26, "B2GP-PLYP-D3(BJ)": 11.84}, "agreement": "They agree on its sign, and span 0.58 eV (5% of ωB97M-V's).", "of_which_eV": {"spin–orbit": 0.0}}, "adiabatic_ionisation_energy": {"the_ion_is": "loosely held pieces", "eV": {"ωB97M-V": 10.41, "PBE0-D3(BJ)": 10.14, "r²SCAN-D4": 10.08, "B2GP-PLYP-D3(BJ)": 10.54}, "agreement": "They agree on its sign, and span 0.46 eV (4% of ωB97M-V's).", "of_which_eV": {"zero-point": -0.14, "spin–orbit": 0.0}}, "the_ion's_relaxation_from_the_neutral's_structure_in_ωB97M-V_eV": -1.19, "the_orbital_that_is_emptied_in_ωB97M-V": {"percent_on": {"O 2p": 63, "H 1s": 21, "C 2p": 10}, "rms_radius_Å": 1.5, "without_that_electron_it_is_a": "doublet"}, "notes": ["NbF5(OMe2)⁺ has 1 stretched or broken Nb–O bond (4.57 Å). Without the long bond, its pieces are NbF5 (Hirshfeld charge +0.10) and C2H6O (Hirshfeld charge +0.91).", "A spectrum is unlikely to show the adiabatic value, since that form is so unlike the neutral, and a barrier may lie between them.", "In the search's def2-SVP, the lowest form with the neutral's bonds is a doublet 0.1 eV higher, which may not be a minimum."]}, "attachment": {"vertical_electron_affinity": {"eV": {"ωB97M-V": 0.64, "PBE0-D3(BJ)": 0.59, "r²SCAN-D4": 0.5, "B2GP-PLYP-D3(BJ)": 0.52}, "agreement": "They agree on its sign, and span 0.14 eV (22% of ωB97M-V's).", "of_which_eV": {"spin–orbit": 0.02}}, "adiabatic_electron_affinity": {"eV": {"ωB97M-V": 1.5, "PBE0-D3(BJ)": 1.35, "r²SCAN-D4": 1.09, "B2GP-PLYP-D3(BJ)": 1.37}, "agreement": "They agree on its sign, and span 0.41 eV (27% of ωB97M-V's).", "of_which_eV": {"zero-point": 0.07, "spin–orbit": 0.0}}, "anion's_vertical_detachment_energy": {"eV": {"ωB97M-V": 2.27, "PBE0-D3(BJ)": 2.13, "r²SCAN-D4": 1.73, "B2GP-PLYP-D3(BJ)": 2.1}, "agreement": "They agree on its sign, and span 0.54 eV (24% of ωB97M-V's).", "of_which_eV": {"spin–orbit": 0.0}}, "the_ion's_relaxation_from_the_neutral's_structure_in_ωB97M-V_eV": -0.8, "the_extra_electron's_orbital_in_the_relaxed_anion_in_ωB97M-V": {"percent_on": {"Nb 4d": 71, "F 2p": 20, "beyond the free atoms' filled and partly filled shells": 9}, "rms_radius_Å": 1.3, "without_that_electron_it_is_a": "singlet"}}, "breaking": {"a_threshold_is": "The least energy that an electron has to bring, for two parts at rest in their lowest forms. An ion can appear later than that, since no barrier or rate of breaking is calculated, and attachment happens only at the molecule's resonances, which aren't calculated either. A negative threshold means that the step gives out energy. To break a bond into neutrals or an ion pair, an electron usually has to excite the molecule first, which can take several eV more than the energy given. Only the breaks that are listed were calculated, and another, such as one within a ligand or the loss of H2 or HX, may need less.", "breaks": [{"parts": [{"species": "NbF4(OMe2)", "name": "(dimethyl ether)tetrafluoroniobium", "spins": {"NbF4(OMe2)": "doublet", "NbF4(OMe2)⁺": "singlet", "NbF4(OMe2)⁻": "singlet"}, "in_ωB97M-V_eV": {"adiabatic ionisation energy": 7.07, "adiabatic electron affinity, to NbF4(OMe2)⁻ (as loosely held pieces)": 0.99}, "notes": ["NbF4(OMe2)⁻ has 1 stretched or broken Nb–O bond (5.00 Å). Without the long bond, its pieces are NbF4 (Hirshfeld charge -0.91) and C2H6O (Hirshfeld charge -0.09)."]}, {"species": "F", "name": "fluorine atom", "spins": {"F": "doublet", "F⁺": "triplet", "F⁻": "singlet"}, "in_ωB97M-V_eV": {"adiabatic ionisation energy": 17.43, "adiabatic electron affinity": 3.34}}], "thresholds": [{"bond dissociation energy at 0 K": "NbF5(OMe2) → NbF4(OMe2) + F", "eV": {"ωB97M-V": 5.34, "PBE0-D3(BJ)": 5.26, "r²SCAN-D4": 5.68, "B2GP-PLYP-D3(BJ)": 5.43}, "agreement": "They agree on its sign, and span 0.42 eV (8% of ωB97M-V's).", "of_which_eV": {"zero-point": -0.1, "spin–orbit": -0.01}}, {"dissociative ionisation": "e⁻ + NbF5(OMe2) → NbF4(OMe2)⁺ + F + 2 e⁻", "eV": {"ωB97M-V": 12.41, "PBE0-D3(BJ)": 12.22, "r²SCAN-D4": 12.38, "B2GP-PLYP-D3(BJ)": 12.36}, "agreement": "They agree on its sign, and span 0.19 eV (2% of ωB97M-V's).", "of_which_eV": {"zero-point": -0.05, "spin–orbit": 0.0}, "dissociation_energy_of_NbF5(OMe2)⁺_into_these_in_ωB97M-V_eV": 1.99}, {"dissociative ionisation": "e⁻ + NbF5(OMe2) → NbF4(OMe2) + F⁺ + 2 e⁻", "eV": {"ωB97M-V": 22.77, "PBE0-D3(BJ)": 22.69, "r²SCAN-D4": 23.2, "B2GP-PLYP-D3(BJ)": 22.79}, "agreement": "They agree on its sign, and span 0.51 eV (2% of ωB97M-V's).", "of_which_eV": {"zero-point": -0.1, "spin–orbit": 0.0}, "dissociation_energy_of_NbF5(OMe2)⁺_into_these_in_ωB97M-V_eV": 12.35}, {"dissociative attachment": "e⁻ + NbF5(OMe2) → NbF4(OMe2)⁻ (as loosely held pieces) + F", "eV": {"ωB97M-V": 4.35, "PBE0-D3(BJ)": 4.47, "r²SCAN-D4": 4.92, "B2GP-PLYP-D3(BJ)": 4.55}, "agreement": "They agree on its sign, and span 0.57 eV (13% of ωB97M-V's).", "of_which_eV": {"zero-point": -0.17, "spin–orbit": -0.01}, "dissociation_energy_of_NbF5(OMe2)⁻_into_these_in_ωB97M-V_eV": 5.85}, {"dissociative attachment": "e⁻ + NbF5(OMe2) → NbF4(OMe2) + F⁻", "eV": {"ωB97M-V": 2.0, "PBE0-D3(BJ)": 2.04, "r²SCAN-D4": 2.39, "B2GP-PLYP-D3(BJ)": 2.07}, "agreement": "They agree on its sign, and span 0.39 eV (20% of ωB97M-V's).", "of_which_eV": {"zero-point": -0.1, "spin–orbit": 0.0}, "dissociation_energy_of_NbF5(OMe2)⁻_into_these_in_ωB97M-V_eV": 3.5}, {"ion pair": "e⁻ + NbF5(OMe2) → NbF4(OMe2)⁺ + F⁻ + e⁻", "eV": {"ωB97M-V": 9.07, "PBE0-D3(BJ)": 9.0, "r²SCAN-D4": 9.09, "B2GP-PLYP-D3(BJ)": 9.01}, "agreement": "They agree on its sign, and span 0.09 eV (1% of ωB97M-V's).", "of_which_eV": {"zero-point": -0.05, "spin–orbit": 0.0}}]}, {"parts": [{"species": "NbF5", "name": "niobium pentafluoride", "spins": {"NbF5": "singlet", "NbF5⁺": "doublet", "NbF5⁻": "doublet"}, "in_ωB97M-V_eV": {"adiabatic ionisation energy": 13.22, "adiabatic electron affinity": 1.96}}, {"species": "Me2O", "name": "dimethyl ether", "spins": {"Me2O": "singlet", "Me2O⁺": "doublet"}, "in_ωB97M-V_eV": {"adiabatic ionisation energy": 9.73}, "notes": ["No form of Me2O⁻ was found that holds its electron and lies less than 1 eV above Me2O, in ωB97X-D3(BJ) and without zero-point energy."]}], "thresholds": [{"bond dissociation energy at 0 K": "NbF5(OMe2) → NbF5 + Me2O", "eV": {"ωB97M-V": 1.02, "PBE0-D3(BJ)": 0.89, "r²SCAN-D4": 0.96, "B2GP-PLYP-D3(BJ)": 1.06}, "agreement": "They agree on its sign, and span 0.17 eV (17% of ωB97M-V's).", "of_which_eV": {"zero-point": -0.07, "spin–orbit": 0.0}}, {"dissociative ionisation": "e⁻ + NbF5(OMe2) → NbF5⁺ + Me2O + 2 e⁻", "eV": {"ωB97M-V": 14.24, "PBE0-D3(BJ)": 14.03, "r²SCAN-D4": 14.17, "B2GP-PLYP-D3(BJ)": 14.29}, "agreement": "They agree on its sign, and span 0.26 eV (2% of ωB97M-V's).", "of_which_eV": {"zero-point": -0.1, "spin–orbit": 0.0}, "dissociation_energy_of_NbF5(OMe2)⁺_into_these_in_ωB97M-V_eV": 3.83}, {"dissociative ionisation": "e⁻ + NbF5(OMe2) → NbF5 + Me2O⁺ + 2 e⁻", "eV": {"ωB97M-V": 10.75, "PBE0-D3(BJ)": 10.48, "r²SCAN-D4": 10.42, "B2GP-PLYP-D3(BJ)": 10.88}, "agreement": "They agree on its sign, and span 0.46 eV (4% of ωB97M-V's).", "of_which_eV": {"zero-point": -0.18, "spin–orbit": 0.0}, "dissociation_energy_of_NbF5(OMe2)⁺_into_these_in_ωB97M-V_eV": 0.34}, {"dissociative attachment": "e⁻ + NbF5(OMe2) → NbF5⁻ + Me2O", "eV": {"ωB97M-V": -0.94, "PBE0-D3(BJ)": -0.91, "r²SCAN-D4": -0.58, "B2GP-PLYP-D3(BJ)": -0.8}, "agreement": "They agree on its sign, and span 0.36 eV (38% of ωB97M-V's).", "of_which_eV": {"zero-point": -0.14, "spin–orbit": -0.01}, "dissociation_energy_of_NbF5(OMe2)⁻_into_these_in_ωB97M-V_eV": 0.56}, {"ion pair": "e⁻ + NbF5(OMe2) → NbF5⁻ + Me2O⁺ + e⁻", "eV": {"ωB97M-V": 8.79, "PBE0-D3(BJ)": 8.67, "r²SCAN-D4": 8.89, "B2GP-PLYP-D3(BJ)": 9.02}, "agreement": "They agree on its sign, and span 0.35 eV (4% of ωB97M-V's).", "of_which_eV": {"zero-point": -0.24, "spin–orbit": -0.01}}]}], "notes": ["In ωB97M-V the lowest dissociative ionisation here is e⁻ + NbF5(OMe2) → NbF5 + Me2O⁺ + 2 e⁻, at 10.75 eV. It's the lowest in the other methods too.", "In ωB97M-V the lowest dissociative attachment here is e⁻ + NbF5(OMe2) → NbF5⁻ + Me2O, at -0.94 eV. It's the lowest in the other methods too."]}, "structures": [{"species": "NbF5(OMe2)", "spin": "singlet", "in_ωB97X-D3(BJ)": {"parts": [{"part": "Nb", "count": 1, "Hirshfeld_charge_e": 1.03}, {"part": "F", "count": 4, "distances_Å": {"Nb–F": 1.877}, "Hirshfeld_charge_e": -0.26}, {"part": "F", "count": 1, "distances_Å": {"Nb–F": 1.836}, "Hirshfeld_charge_e": -0.22}, {"part": "OMe2", "count": 1, "distances_Å": {"Nb–O": 2.254}, "Hirshfeld_charge_e": 0.24}], "angles_degrees": {"F–Nb–F": [88, 90, 98, 99, 162, 163], "F–Nb–O": [81, 82, 179]}, "zero_point_energy_eV": 2.572, "atoms_Å": "Nb 0.000 0.000 0.000; F 0.857 1.585 -0.525; F 0.857 -0.864 -1.423; F 1.140 -0.499 1.350; F -1.185 1.046 1.013; F -1.228 -1.408 0.129; C -0.915 1.308 -2.804; O -1.402 0.585 -1.665; C -2.792 0.813 -1.394; H 0.115 0.982 -2.985; H -0.937 2.390 -2.601; H -1.544 1.066 -3.674; H -2.950 1.859 -1.089; H -3.084 0.138 -0.582; H -3.373 0.583 -2.300"}}, {"species": "NbF5(OMe2)⁺", "spin": "doublet", "⟨S²⟩_in_ωB97M-V": 0.75, "starts_relaxed": {"by the learned potential": 20, "by DFT": 3}, "in_ωB97X-D3(BJ)": {"parts": [{"part": "Nb", "count": 1, "Hirshfeld_charge_e": 1.19, "Hirshfeld_spin": 0.0}, {"part": "F", "count": 1, "distances_Å": {"Nb–F": 1.924}, "Hirshfeld_charge_e": -0.29, "Hirshfeld_spin": 0.0}, {"part": "F", "count": 1, "distances_Å": {"Nb–F": 1.85}, "Hirshfeld_charge_e": -0.22, "Hirshfeld_spin": 0.0}, {"part": "F", "count": 1, "distances_Å": {"Nb–F": 1.835}, "Hirshfeld_charge_e": -0.21, "Hirshfeld_spin": 0.0}, {"part": "F", "count": 2, "distances_Å": {"Nb–F": 1.818}, "Hirshfeld_charge_e": -0.19, "Hirshfeld_spin": 0.0}, {"part": "OMe2", "count": 1, "distances_Å": {"Nb–O": 4.574}, "Hirshfeld_charge_e": 0.91, "Hirshfeld_spin": 0.99}], "angles_degrees": {"F–Nb–F": [84, 89, 90, 94, 118, 121, 173], "F–Nb–O": [26, 60, 93, 111, 148]}, "zero_point_energy_eV": 2.43, "atoms_Å": "Nb 0.000 0.000 0.000; F -1.345 -0.354 -1.330; F 0.551 -1.721 -0.397; F 1.361 0.144 1.222; F 0.577 1.410 -0.992; F -1.305 0.304 1.228; C -2.863 -1.357 -3.734; O -1.708 -2.153 -3.656; C -1.585 -3.136 -2.654; H -2.641 -0.509 -3.036; H -3.751 -1.895 -3.368; H -2.932 -0.971 -4.760; H -0.690 -2.844 -2.065; H -1.309 -4.068 -3.188; H -2.492 -3.229 -2.044"}}, {"species": "NbF5(OMe2)⁻", "spin": "doublet", "⟨S²⟩_in_ωB97M-V": 0.75, "starts_relaxed": {"by the learned potential": 20, "by DFT": 3}, "in_ωB97X-D3(BJ)": {"parts": [{"part": "Nb", "count": 1, "Hirshfeld_charge_e": 0.73, "Hirshfeld_spin": 0.82}, {"part": "F", "count": 2, "distances_Å": {"Nb–F": 2.002}, "Hirshfeld_charge_e": -0.39, "Hirshfeld_spin": 0.05}, {"part": "F", "count": 1, "distances_Å": {"Nb–F": 1.91}, "Hirshfeld_charge_e": -0.33, "Hirshfeld_spin": 0.0}, {"part": "F", "count": 1, "distances_Å": {"Nb–F": 1.936}, "Hirshfeld_charge_e": -0.36, "Hirshfeld_spin": 0.05}, {"part": "F", "count": 1, "distances_Å": {"Nb–F": 1.934}, "Hirshfeld_charge_e": -0.33, "Hirshfeld_spin": 0.0}, {"part": "OMe2", "count": 1, "distances_Å": {"Nb–O": 2.343}, "Hirshfeld_charge_e": 0.06, "Hirshfeld_spin": 0.03}], "angles_degrees": {"F–Nb–F": [89, 90, 92, 99, 103, 158, 175], "F–Nb–O": [77, 81, 88, 176]}, "zero_point_energy_eV": 2.504, "atoms_Å": "Nb 0.000 0.000 0.000; F 1.191 -0.003 -1.609; F -0.059 -1.908 -0.055; F 1.484 0.346 1.195; F -0.510 1.821 -0.402; F -1.317 -0.015 1.507; C -1.574 0.183 -2.785; O -1.812 -0.276 -1.459; C -3.061 0.163 -0.938; H -0.578 -0.175 -3.073; H -1.579 1.286 -2.811; H -2.352 -0.217 -3.462; H -3.097 1.266 -0.920; H -3.128 -0.212 0.090; H -3.883 -0.234 -1.561"}}], "run_times": ["ωB97X-D3(BJ) relaxations of a neutral species, with its vibrations, and its single points in four functionals and with spin–orbit coupling, and its ions at that structure, its Hartree–Fock orbitals and its dipole in small fields, in PySCF, 2 runs (14 to 15 atoms): 1,565 to 1,915 s each on 8 vCPUs (AMD EPYC, Intel Xeon).", "search over the ions' shapes, conformers and spins, with the learned potential OrbMol-v2, 4 runs (6 to 15 atoms): 28 to 86 s each on 4 vCPUs (AMD EPYC).", "ωB97X-D3(BJ) relaxations of a cation, with its vibrations, and its single points in four functionals and with spin–orbit coupling, in PySCF, 2 runs (14 to 15 atoms): 738 to 2,914 s each on 8 vCPUs (AMD EPYC).", "ωB97X-D3(BJ) relaxations of an anion, with its vibrations, and its single points in four functionals and with spin–orbit coupling, in PySCF, 2 runs (14 to 15 atoms): 2,047 to 2,594 s each on 8 vCPUs (AMD EPYC, Intel Xeon).", "search over shapes, conformers and spins, with the learned potential OrbMol-v2 (14 atoms): 41 s on 4 vCPUs (AMD EPYC).", "ωB97X-D3(BJ) relaxations of a neutral species, with its vibrations, and its single points in four functionals and with spin–orbit coupling, and its ions at that structure, its Hartree–Fock orbitals and its dipole in small fields, in PySCF, 3 runs (1 to 9 atoms): 14 to 707 s each on 4 vCPUs (AMD EPYC).", "ωB97X-D3(BJ) relaxations of a cation, with its vibrations, and its single points in four functionals and with spin–orbit coupling, in PySCF, 3 runs (1 to 9 atoms): 10 to 1,369 s each on 4 vCPUs (AMD EPYC).", "ωB97X-D3(BJ) relaxations of an anion, with its vibrations, and its single points in four functionals and with spin–orbit coupling, in PySCF, 2 runs (1 to 6 atoms): 13 to 857 s each on 4 vCPUs (AMD EPYC).", "ωB97X-D3(BJ) relaxations of an anion, in PySCF (9 atoms): 27 s on 4 vCPUs (AMD EPYC)."]}